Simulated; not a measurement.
{"formula": "BaCaSi", "space_group": "Pnma", "property": "dielectric response", "method": {"name": "r²SCAN perturbation theory, at 0 K", "program": "dft", "known_error": "In our tests against measurements, in r²SCAN, electronic permittivities of main-group and closed-shell compounds were typically 4% too high (65 crystals), and static ones from 20 to 40 were 16% off (20, mostly measured at room temperature)."}, "notes": ["In our tests on crystals that have gaps under 1.5 eV and no Pb or Bi, the electronic permittivity was up to 40% off.", "The indices and the reflectance, at normal incidence, hold well below the gap and above the vibrations, and the polarisability is by Clausius and Mossotti's relation. A single permittivity is a mean over directions, and the single index and the reflectance follow from the mean electronic permittivity. The principal indices are listed lowest first, and the birefringence is their spread.", "Tensors have x along a and y in the plane of a and b, and a Born tensor is that of the atom at its site's listed position, with a row for each direction of the field.", "The listed frequencies are harmonic, at Γ and transverse, with each degenerate set given once. Stability away from Γ wasn't calculated."], "caution": "Some of these results are doubtful; see the notes after them.", "structure": {"cell": {"a": 8.571, "b": 5.077, "c": 9.121}, "sites": [["Ba", "4c", 0.0272, 0.25, 0.1768], ["Ca", "4c", 0.1418, 0.25, 0.5755], ["Si", "4c", 0.2825, 0.25, 0.893]], "relaxed_in": "r²SCAN", "starting_structure": "a calculated one from the Materials Project"}, "values": {"static_permittivity": 30.0, "electronic_permittivity": 14.1, "ionic_permittivity": 15.9, "refractive_index": 3.75, "principal_refractive_indices": [3.683, 3.704, 3.865], "birefringence": 0.182, "reflectance_below_the_gap": 0.335, "electronic_polarisability_Å3_per_formula_unit": 19.3, "static_permittivity_tensor": [[28.2, 0, 0], [0, 34.4, 0], [0, 0, 27.4]], "electronic_permittivity_tensor": [[13.6, 0, 0], [0, 14.9, 0], [0, 0, 13.7]], "born_charges_e": [{"site": "Ba", "mean": 2.52, "tensor": [[2.49, 0, 0.14], [0, 2.71, 0], [0.21, 0, 2.35]]}, {"site": "Ca", "mean": 1.72, "tensor": [[1.61, 0, -0.05], [0, 1.73, 0], [0.06, 0, 1.84]]}, {"site": "Si", "mean": -4.24, "tensor": [[-4.09, 0, 0], [0, -4.44, 0], [-0.05, 0, -4.19]]}], "infrared_active_frequencies_cm-1": [51, 73, 99, 105, 120, 143, 166, 195, 197, 198, 211, 229], "permittivity_that_each_adds": [0.48, 0.49, 3.97, 1.94, 1.58, 0.01, 0.13, 1.9, 2.26, 2.53, 0.58, 0.06], "other_optical_frequencies_cm-1": [55, 56, 64, 66, 68, 70, 85, 115, 122, 137, 149, 157, 162, 176, 184, 196, 196, 200, 209, 210, 229], "highest_polar_longitudinal_frequency_cm-1": 254}, "ground_state": {"method": "r²SCAN", "program": "dft", "energy_above_hull_meV_per_atom": 0, "magnetic_order": "none"}, "notes_on_the_results": {"notes": ["The k-mesh may be coarse for the vibrations. It wasn't refined further, since a small error in their forces would change the static permittivity by under 4%.", "The least direct gap is only 0.44 eV in r²SCAN, whose gaps are usually too narrow, so the electronic permittivity and the figures that follow from it may be too large. In our tests r²SCAN's ε∞ was 7% above measurement in GaAs, but 29% in Cu₂O, whose band edge has d states.", "Of the 15.9 that the ions add to the mean permittivity, 3.97 comes from the vibration at 99 cm⁻¹ (kinetic energy 36% Si, 33% Ba and 31% Ca), 2.53 from that at 198 cm⁻¹ (50% Si and 49% Ca) and 2.26 from that at 197 cm⁻¹ (62% Si and 38% Ca). The lowest vibration that adds 0.1 or more is at 51 cm⁻¹ (93% Ba), and adds 0.48. The polar vibrations' mean frequency, weighted by what each adds and taken over inverse squares, is 117 cm⁻¹.", "The lowest optical vibration's kinetic energy is 93% Ba, and the highest one's 96% Si.", "The structure's symmetry forbids piezoelectricity.", "The remaining notes are on the crystal's structure and ground state.", "In r²SCAN, a gap as narrow as this crystal's is often half the real one, or less."]}, "run_times": {"this_property": ["r²SCAN DFPT Γ-point phonons, permittivity and Born charges with their ground state (12 atoms, 90 k-points, further k-points of its own for the field's response): 98 s on 16 vCPUs (AMD EPYC)."]}}